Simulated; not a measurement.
{"formula": "KNa2AlO3", "space_group": "Pnma", "property": "electric field gradients and quadrupole couplings", "method": {"name": "r²SCAN", "program": "dft", "known_error": "In our tests on 74 crystals, 83 quadrupole couplings of various elements lay typically 10% from the measured ones, and within 25% four times in five, though small ones can be far off."}, "notes": ["The gradients are for atoms at rest. Vzz is the tensor's principal value of largest size. A coupling is the size of eQVzz/h, for the isotope's tabulated quadrupole moment Q (Stone, IAEA, INDC(NDS)-0833, 2021). A site's number counts its element's sites in the structure's order.", "The remaining notes are on the crystal's structure and ground state.", "The gap in r²SCAN is typically 20 to 30% too narrow, by our tests."], "structure": {"cell": {"a": 6.453, "b": 5.893, "c": 10.172}, "sites": [["K", "4c", 0.1504, 0.25, 0.4813], ["Na", "8d", 0.0062, 0.0051, 0.7667], ["Al", "4c", 0.1581, 0.25, 0.005], ["O", "4a", 0, 0, 0], ["O", "4c", 0.2854, 0.25, 0.157], ["O", "4c", 0.3092, 0.25, 0.8617]], "relaxed_in": "r²SCAN", "starting_structure": "a guess, made by putting other elements into another crystal's structure, and relaxing or resizing it with learned potentials"}, "values": {"sites": {"K": {"Vzz_1e21_V_per_m2": -4.73, "asymmetry": 0.17, "isotope": "39K", "quadrupole_coupling_size_MHz": 6.89, "highest_NQR_line_MHz": 3.46}, "Na": {"Vzz_1e21_V_per_m2": 1.04, "asymmetry": 0.36, "isotope": "23Na", "quadrupole_coupling_size_MHz": 2.63, "highest_NQR_line_MHz": 1.34}, "Al": {"Vzz_1e21_V_per_m2": -2.34, "asymmetry": 0.15, "Vzz_axis": "along c", "isotope": "27Al", "quadrupole_coupling_size_MHz": 8.29, "highest_NQR_line_MHz": 2.47}, "O1": {"Vzz_1e21_V_per_m2": 4.34, "asymmetry": 0.06, "isotope": "17O", "quadrupole_coupling_size_MHz": 2.69, "highest_NQR_line_MHz": 0.806}, "O2": {"Vzz_1e21_V_per_m2": 1.43, "asymmetry": 0.03, "isotope": "17O", "quadrupole_coupling_size_MHz": 0.883, "highest_NQR_line_MHz": 0.265}, "O3": {"Vzz_1e21_V_per_m2": 1.27, "asymmetry": 0.36, "isotope": "17O", "quadrupole_coupling_size_MHz": 0.789, "highest_NQR_line_MHz": 0.231}}}, "ground_state": {"method": "r²SCAN", "program": "dft", "energy_above_hull_meV_per_atom": 0, "magnetic_order": "none"}, "notes_on_the_results": {"notes": ["By Löwdin's projections, Al's p orbital along the axis of Vzz holds 0.47 electrons, and the two across it 0.48 each on average. These counts move charge from anions to cations, so they compare only between sites with like neighbours, and to about 0.03 electron. In our tests an imbalance of under 0.2 electron followed the gradient poorly."]}, "run_times": {"this_property": ["r²SCAN single point with electric field gradients (28 atoms, 108 k-points): 8 s on 16 vCPUs (Intel Xeon).", "r²SCAN single point (28 atoms, 108 k-points): 18 s on 16 vCPUs (Intel Xeon).", "Together these used 6.9 vCPU-minutes."]}}